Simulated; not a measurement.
{"formula": "Sr2CaAg2Al7", "space_group": "R-3m", "property": "relaxed structure and formation energy", "method": {"name": "r²SCAN", "program": "dft", "known_error": "On alloys and other crystals with few anions or none in our tests, it missed measured formation enthalpies by 0.05 eV per atom and volumes by 1.5% on average. Its competing phases and elements may have used any of our builds. Put on one zero, their energies agreed within 0.13 meV per atom in nine of ten, but about one magnetic run in fifty ended in another state."}, "notes": ["A learned potential took the relaxation's first steps, and DFT finished it. No distortion of lower symmetry was looked for, except any that an order of spins or orbitals brings, so the crystal may be unstable against one.", "The hull is built from a list of measured and predicted phases of these elements, in the same method. Most of those were relaxed by a learned potential and then loosely by DFT, which in a few left the potential's cell as it was.", "In our tests the cohesive energies of 22 transition metals missed by 0.4 eV per atom on average, and a compound carries its elements' errors in proportion.", "The states at the Fermi level are averaged over about 0.1 eV.", "A label such as Al1 counts that element's sites, in the structure's order.", "The formation energy is relative to fcc Sr (ferromagnetic in r²SCAN, unlike the real metal; the moments lower that metal by about 8 meV per Sr atom), fcc Ca, fcc Ag and fcc Al.", "Our list of phases has no other structure of this formula, so none was compared."], "structure": {"cell": {"a": 5.71, "c": 27.244}, "sites": [["Sr", "6c", 0, 0, 0.1432], ["Ca", "3a", 0, 0, 0], ["Ag", "6c", 0, 0, 0.3356], ["Al", "3b", 0, 0, 0.5], ["Al", "18h", 0.1644, 0.8356, 0.2539]], "relaxed_in": "r²SCAN", "before_relaxation": {"source": "a calculated one from the Open Quantum Materials Database", "space_group": "R-3m", "cell": {"a": 5.734, "c": 27.25}, "sites": [["Sr", "6c", 0, 0, 0.1425], ["Ca", "3a", 0, 0, 0], ["Ag", "6c", 0, 0, 0.3356], ["Al", "3b", 0, 0, 0.5], ["Al", "18h", 0.1641, 0.8359, 0.2532]]}}, "values": {"formation_energy_eV_per_atom": -0.283, "energy_above_hull_meV_per_atom": 38, "cohesive_energy_eV_per_atom": 3.33, "band_gap_eV": 0.0, "states_at_fermi_level_per_eV_per_atom": 0.42, "unenhanced_sommerfeld_coefficient_mJ_per_K2_per_mol_of_atoms": 0.98, "density_g_per_cm3": 4.01, "volume_Å3_per_atom": 21.37, "magnetic_order": "none", "dimensions_of_bonding": 3, "is_polar": false, "nearest_neighbours_Å": {"Ag–Al": 2.69, "Al–Al": 2.82, "Ca–Ag": 3.3, "Sr–Al": 3.34}, "neighbours": {"Sr": "12 Al (6 at 3.34, 3 at 3.36 and 3 at 3.43 Å), 3 Sr at 3.54 Å and 1 Ca at 3.90 Å", "Ca": "6 Ag at 3.30 Å, 12 Al at 3.58 Å and 2 Sr at 3.90 Å", "Ag": "6 Al (3 at 2.69 and 3 at 2.75 Å), 3 Ca at 3.30 Å and 3 Ag at 3.30 Å", "Al1": "6 Al at 2.91 Å and 6 Sr at 3.36 Å [icosahedron]", "Al2": "2 Ag at 2.69 and 2.75 Å, 5 Al (2 at 2.82, 2 at 2.89 and 1 at 2.91 Å), 3 Sr (2 at 3.34 and 1 at 3.43 Å) and 2 Ca at 3.58 Å [icosahedron]"}, "lowest_mixture_of_other_formulas": [{"formula": "SrCa2Ag2Al7", "space_group": "R-3m", "share_of_atoms": 0.5, "formation_energy_eV_per_atom": -0.341, "structure_is_from": "OQMD"}, {"formula": "SrAl2", "space_group": "Imma", "share_of_atoms": 0.25, "formation_energy_eV_per_atom": -0.3, "structure_is_from": "the Materials Project"}, {"formula": "SrAg2Al3", "space_group": "P6/mmm", "share_of_atoms": 0.25, "formation_energy_eV_per_atom": -0.302, "structure_is_from": "Alexandria"}], "energy_above_that_mixture_meV_per_atom": 38}, "notes_on_the_results": {"notes": ["No moments survive from a start with parallel spins."]}, "run_times": {"relaxation_and_ground_state": ["The learned potential PET-MAD, first guess at the structure, which DFT may not use (12 atoms): 10 s on 4 vCPUs (AMD EPYC).", "r²SCAN single point, 4 runs (12 atoms): from 8 s (196 k-points, light settings) to 18 s (196 k-points, spin-polarised, light settings) on 4 vCPUs (AMD EPYC), summing to 54 s.", "r²SCAN relaxation (12 atoms, 196 k-points, 5 steps): 10 s on 16 vCPUs (AMD EPYC).", "r²SCAN single point with band energies (12 atoms, 196 k-points, bands at 98 k-points): 10 s on 16 vCPUs (AMD EPYC).", "Together these used 9.6 vCPU-minutes."]}}